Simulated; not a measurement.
{"formula": "HfNi5", "space_group": "F-43m", "property": "phonon-limited electrical resistivity", "method": {"name": "An attempt at harmonic phonons and their coupling to each spin's electrons by linear response in PBEsol, without spin–orbit coupling", "program": "dft", "known_error": "It leaves out magnons and disorder of the spins, and in our tests it gave 0.24 to 0.79 times the measured resistivities of seven magnets that are ordered at 300 K, and Fe's current a polarisation of 21%, against 77% measured in a film (arXiv:2412.20531)."}, "notes": ["It's in PBEsol since we don't run r²SCAN's linear response on magnets.", "The remaining notes are on the crystal's structure and ground state.", "r²SCAN can give a metal moments that are too large, or that the real one lacks, and can choose the wrong order."], "caution": "The crystal's structure or ground state is in some doubt; see the notes after the results.", "structure": {"cell": {"a": 6.618}, "sites": [["Hf", "4a", 0, 0, 0], ["Ni", "4c", 0.25, 0.25, 0.25], ["Ni", "16e", 0.6237, 0.6237, 0.6237]], "relaxed_in": "r²SCAN", "starting_structure": "a calculated one from the Materials Project"}, "values": {"resistivity_300K_microohm_cm": null}, "ground_state": {"method": "r²SCAN", "program": "dft", "energy_above_hull_meV_per_atom": 19, "magnetic_order": "ferromagnetic"}, "notes_on_the_results": {"notes": ["No value is given. PBEsol loses its moments, so the response would be of another state than the ground state's. Either state may be the real one.", "The remaining notes are on the crystal's structure and ground state.", "Learned potentials relaxed some other structures of this formula and put them higher, and DFT didn't calculate them, so one may still be lower."]}, "run_times": {"this_property": ["PBEsol single point, 3 runs (6 atoms): from 6 s (5×5×5 k-mesh, spin-polarised) to 15 s (11×11×11 k-mesh, spin-polarised) on 4 vCPUs (AMD EPYC), summing to 28 s.", "PBEsol relaxation (6 atoms, 8×8×8 k-mesh, spin-polarised, 6 steps): 15 s on 4 vCPUs (AMD EPYC).", "Together these used 2.9 vCPU-minutes."]}}